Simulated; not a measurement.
{"formula": "Ba2LaSbO6", "space_group": "R-3", "property": "point defect", "of": {"defect": "Ba vacancy"}, "method": {"name": "HSE06 supercell at one k-point, with the atoms held where r²SCAN left them after a search in PBEsol, and corrected for its size", "program": "VASP 6.6.1, with our DFT code for the band gap and the permittivities, and pydefect 0.10.1 for the correction", "known_error": "This sort of defect wasn't checked systematically, but donors' levels deeper than 0.1 eV were 0.3 eV from measured ones on average, and anion vacancies' 0.5 eV; it binds localised holes less deeply than our study in r²SCAN, by up to 2 eV in the widest gaps."}, "notes": ["Charges from +2 to −2 were calculated, in a supercell of 60 atoms whose images lie 10.5 Å apart. There, at one mean-value k-point, away from Γ, VASP relaxed 36 defect structures with PBEsol, and then, with r²SCAN, the best at each charge that the defect held. A relaxation stops, often at its first step in the second functional, once it is predicted to gain under 4 meV more in the first or 8 meV in the second, and that gain is counted. One that runs out of steps may have up to 50 meV left. The size correction (after Kumagai and Oba) uses a static permittivity of 20 to 27 by axis.", "VASP then ran HSE06 on four of the defect's structures and on the perfect cell, with the atoms held. Those are the states that were stable in r²SCAN or might become so, and the hybrid hasn't tested any other charge. The valence-band top is the perfect cell's highest level, moved by r²SCAN's step from its k-point to the true top, and the gap of 5.9 eV is HSE06's by our DFT code. These values leave out spin–orbit coupling, which hardly changes the ground state's gap.", "Only the nearest neighbours are listed, so longer bonds may be left out.", "The remaining notes are on the crystal's structure and ground state.", "The gap in r²SCAN is typically 20 to 30% too narrow, by our tests."], "caution": "Some of these results are doubtful; see the notes after them.", "structure": {"cell": {"a": 6.14, "c": 14.852}, "sites": [["Ba", "6c", 0, 0, 0.2517], ["La", "3a", 0, 0, 0], ["Sb", "3b", 0, 0, 0.5], ["O", "18f", 0.031, 0.4669, 0.2441]], "relaxed_in": "r²SCAN", "starting_structure": "a calculated one from the Materials Project"}, "values": {"host_band_gap_eV": 5.85, "stable_charges": null, "transition_levels": [{"charges": "+2/0", "above_valence_band_eV": null, "below_conduction_band_eV": null}, {"charges": "0/-2", "above_valence_band_eV": 0.83, "below_conduction_band_eV": 5.02}]}, "ground_state": {"method": "r²SCAN", "program": "our DFT code", "energy_above_hull_meV_per_atom": 0, "magnetic_order": "none"}, "notes_on_the_results": {"notes": ["As the Fermi level rises through the gap, the defect's charge seems to go from +2 to 0, then −2. (+2/0) isn't settled: at a charge of +1, its electron might trap itself in so polar a crystal, and no distortion that would trap it was calculated. Whatever that state's energy, the charges +2 and 0 cross 0.52 eV above the valence-band top and 5.33 eV below the conduction-band bottom. The charge of 0 may not be stable at all, since the state at a charge of +1 may lie lower. (0/−2) lies 0.83 eV above the valence-band top and 5.02 eV below the conduction-band bottom. It takes more than one electron at once, but there the charge −1 lies 0.05 eV higher, so near that a negative U isn't shown.", "Counting from the valence-band top, the study from r²SCAN's energies, in the same gap, has (+2/−1) unsettled at 0.46 eV; (−1/−2) at 1.09 eV. That study's energy at a charge of −1 isn't plain r²SCAN's, whose self-interaction tends to spread a carrier. The trapped hole's energy is taken from its orbital, as calculated in the same structure without that carrier.", "At a charge of −2, its 12 nearest O (at first 2.78 to 3.37 Å away) move about 0.15 Å outwards. At a charge of 0, its 12 nearest O (at first 2.78 to 3.37 Å away) move by up to 0.3 Å outwards and 0.6 Å inwards, and two O have formed a bond of 1.52 Å. At a charge of +2, one O atom nearby moves 1.0 Å towards the site, and then has 1 O at 1.52 Å, while 3 other O atoms move 0.5 to 0.8 Å, and 4 atoms have between them formed 2 O–O bonds of 1.52 Å.", "With self-interaction taken out, the study in r²SCAN traps a hole 1.09 eV from the valence-band top, at a charge of −1. Methods can differ by half an eV or more on such a carrier, even on one structure.", "At a charge of +2 and 0 at least one starting structure didn't settle, or rearranged the whole cell, and is left out. At a charge of 0 or above, the vacancy's holes can bond the anions around it in many ways. So further starting structures brought those anions together, or moved one towards the empty site. The most promising new structures, if any, were also relaxed in r²SCAN, and count where it finds them clearly lower. A still lower one isn't ruled out. Much of the conduction-band bottom lies on La, whose 4f levels r²SCAN misplaces, so the defect's levels are less sure than usual.", "The study in r²SCAN has these doubts, which the hybrid hasn't tested. With the Fermi level at the valence-band top, La on Ba's site and a distant vacancy of La together cost 3.6 eV less, so there this vacancy may turn into such a pair.", "HSE06 often makes so wide a gap too narrow, by a few tenths of an eV or, in the widest, by over 2 eV, so levels may lie further from one edge or both than is given, and one just inside the true gap may be missed."]}, "run_times": {"this_property": ["Our DFT code, r²SCAN single point (10 atoms, 4×4×4 k-mesh): 7 s on 4 vCPUs (AMD EPYC).", "Our DFT code, HSE06 single point with band energies (10 atoms, 3×3×3 k-mesh, bands at 1 k-point): 16 s on 16 vCPUs (AMD EPYC).", "Our DFT code, r²SCAN single point with band energies (10 atoms, 5×5×5 k-mesh, bands at 4 k-points): 10 s on 4 vCPUs (AMD EPYC).", "Our DFT code, r²SCAN DFPT Γ-point phonons, permittivity and Born charges with their ground state (10 atoms, 4×4×4 k-mesh, further k-points of its own for the field's response): 22 s on 16 vCPUs (AMD EPYC).", "pydefect, finite-size charge corrections, 35 runs: 2 to 4 s each on 4 vCPUs (AMD EPYC), summing to 87 s.", "Its runs, timed or not, include those on the perfect crystal, and the semilocal search for the defect's structures."]}}